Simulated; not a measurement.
{"material": "amorphous SiO₂/largely crystalline HfO₂ with an oxide layer of V, at 10.9×10¹⁴ cations/cm²", "family": "thinner and thicker dipole layers between amorphous silica and largely crystalline hafnia", "design": {"dopant": "V", "codopant": null, "share": 50, "cations": 12}, "added_cations_1e14_per_cm2": {"V": 10.88}, "method": "Learned potentials made this structure. NEP89 quenched the two films, and PET-MAD relaxed them, and then, with every mass set to 25 u, melted the middle of the stack at 5000 K, held it at 3200 K for 4.5 ps, cooled it to 1400 K in 9 ps and then to 100 K, and relaxed it. r²SCAN at 500 eV (PAW, Γ point, dipole correction) then relaxed it for up to 12 steps, towards 0.12 eV/Å. Atoms tagged 0 stayed where the potentials put them, and those tagged 2 moved as one body. The undoped stacks' and crystalline oxides' values were calculated beforehand in the DFT code, with the same PAW files. A threshold shift is the vacuum step of a blank, which is the same stack with a layer of HfO₂, less this stack's. Each film's order is measured by the strongest Bragg peak of its outermost 12 cations, which is 1 in a perfect crystal. With only that many atoms, even a glass has a sizeable peak by chance. They are mostly atoms that are held during the melt, so either film can be less ordered nearer the layer. A cell counts only if a chain of bonds to oxygen joins the silica to the hafnia. By our own rule, a bond is within 1.25 times the sum of two covalent radii, or 3.1 Å for Ag, Cd, Hg, Tl, Pb, Bi and Po. This test wasn't applied to the blank's cells, or to those of the check against measurements. The blank's layer has as many cations as this one. What HSE06 adds to the blank is taken from a blank with eight.", "check_against_measurements": "At this dose the method failed its check. With La, Al and Y, mean shifts from the blank were 0.37 V off, where predicting no shift gives 0.29, though the three came out in the measured order. From the stack with no layer, which wasn't the check's zero, they were 0.20 V off. The measured values were interpolated or scaled from other doses, and the other elements and quantities are unchecked at this one. No measured shift was compared for V.", "limits": "There is no silicon channel, gate metal or fixed charge, and the layer was put at the interface by hand. The potentials have no explicit long-range electrostatics. PET-MAD's energies favour large dipoles more than r²SCAN's do, so it probably exaggerates differences between layers. The slab's free faces can set its gap. The melt's height is fixed by an assumed volume for each oxide, which the added thickness mostly repeats.", "zero_of_the_shifts": "The blank only adds HfO₂ to HfO₂, which should shift nothing, yet its vacuum step lies 0.41 ± 0.05 V from that of the stack with no layer, for an unknown cause. So the zero of these shifts is unsure by about that much, and those from the blank were mostly more negative than the measured ones.", "threshold_shift_of_all_cells_V": {"mean": -0.652, "standard_error": 0.079, "cells": 111, "mean_from_the_stack_with_no_layer": -0.259}, "left_out_of_the_mean_because": "the gap was under 0.2 eV", "r2SCAN": {"vacuum_step_hafnia_less_silica_eV": -3.346, "slab_gap_eV": 0.036, "highest_filled_state_shares": {"O": 0.94, "Si": 0.05, "Hf": 0.0, "V": 0.01}, "lowest_empty_state_shares": {"O": 0.22, "Si": 0.0, "Hf": 0.02, "V": 0.77}, "threshold_shift_V": 2.095, "largest_force_left_eV_per_angstrom": 0.354, "dopants": {"V": {"effective_coordination_number": 3.79, "oxygen_bond_angstrom": 1.722, "share_of_its_oxygens_on_Si": 0.16, "share_of_its_oxygens_on_Hf": 0.58}}, "strongest_Bragg_peak_of_the_outermost": {"Hf": 1.0, "Si": 0.53}, "fewest_bonds_to_cut_to_part_the_films": 4, "Si_O_Si_bridges": 44, "oxygens_on_one_Si": 8, "O_O_bonds": 0}, "structure_from_the_learned_potentials": {"cell_angstrom": [10.5, 10.5, 32.0], "elements": "O O O O Si O O Si Si Si O O Si O O O O Si Si O O O O O Si Si O Si O O O O O Si Si Si O Si Si Si Si O O O O O O Si O O O O O O O O O O Si Si Si O O Si O O Si O O O Si O O O Hf O O Hf O O O Hf O O Hf O Hf Hf O O O O Hf Hf Hf O O O Hf Hf O O O O O O O Hf Hf Hf Hf O O Hf Hf O O O O Hf O O Hf Hf O Hf O Hf O O O Hf O O O O O O Hf O O O O O O O O O O O O O O V V O O O O V O V O O V O V O V V O O O O O O O V V O V O O O V O", "tags": "010010111110011101101110100110101000000001110010011010100001000001101110212112121222212221121112211222222211111112221111121121121212121222221211111111111111111111111111111111111111111111", "positions_angstrom": [[6.782, 2.084, 7.532], [0.004, 7.319, 10.085], [2.41, 1.189, 8.329], [6.141, 0.869, 5.292], [1.676, 6.771, 13.776], [6.708, 7.78, 6.56], [5.849, 10.385, 11.985], [10.411, 0.449, 11.527], [8.268, 5.8, 11.726], [5.212, 6.248, 11.431], [2.547, 3.258, 12.485], [4.824, 8.987, 5.413], [7.979, 6.825, 6.979], [8.977, 4.845, 12.804], [4.905, 6.08, 9.841], [2.053, 5.263, 14.171], [10.348, 5.186, 8.214], [2.419, 0.401, 9.772], [9.55, 6.378, 9.157], [9.706, 1.882, 7.934], [1.314, 0.911, 10.825], [1.885, 10.224, 14.271], [4.27, 5.148, 12.185], [5.014, 4.557, 7.729], [5.198, 1.074, 11.116], [10.426, 5.354, 6.598], [1.465, 5.712, 6.147], [1.782, 3.701, 13.855], [2.174, 9.353, 9.334], [2.702, 5.34, 8.424], [8.656, 5.478, 10.163], [10.083, 3.88, 6.042], [9.969, 1.294, 12.8], [9.359, 0.531, 8.769], [7.016, 2.098, 5.919], [4.957, 0.007, 6.02], [5.346, 5.989, 5.47], [6.513, 0.741, 8.389], [1.21, 9.049, 8.052], [5.143, 7.518, 6.08], [9.977, 2.309, 6.388], [6.672, 5.758, 11.851], [0.006, 9.348, 11.845], [8.934, 8.757, 15.034], [9.336, 6.486, 6.103], [7.905, 10.429, 8.408], [3.802, 0.527, 10.547], [2.366, 6.455, 7.297], [0.948, 1.643, 6.053], [8.325, 2.794, 11.606], [6.133, 1.291, 9.836], [7.331, 5.355, 7.168], [0.592, 6.814, 12.59], [8.602, 1.874, 5.579], [3.808, 3.685, 10.069], [1.222, 7.476, 7.843], [6.362, 3.542, 5.519], [3.753, 7.246, 6.943], [2.174, 0.802, 6.733], [5.38, 9.04, 12.732], [5.979, 4.816, 6.449], [10.334, 9.829, 8.328], [5.356, 10.391, 7.618], [4.13, 4.898, 9.045], [1.809, 9.721, 6.705], [2.926, 7.656, 13.253], [3.906, 3.632, 11.706], [3.577, 0.885, 5.913], [9.334, 0.709, 10.344], [5.031, 7.825, 11.734], [10.232, 7.784, 11.635], [8.545, 7.534, 8.298], [7.634, 5.639, 24.881], [7.194, 4.597, 19.532], [2.382, 6.758, 25.178], [7.409, 0.875, 21.694], [4.524, 0.165, 20.878], [9.384, 1.506, 25.179], [8.616, 2.54, 20.527], [7.631, 8.165, 24.689], [8.056, 6.859, 20.884], [4.132, 4.174, 26.278], [4.124, 2.918, 24.695], [5.882, 8.13, 26.641], [2.381, 1.509, 25.179], [0.73, 10.089, 21.218], [5.884, 6.756, 25.173], [4.131, 9.423, 26.276], [2.384, 5.324, 26.708], [9.724, 4.437, 18.89], [9.221, 9.921, 19.713], [0.629, 8.164, 24.692], [7.558, 2.789, 22.543], [0.706, 8.475, 22.64], [3.248, 6.415, 19.222], [5.885, 5.322, 26.702], [0.63, 2.915, 24.697], [4.669, 4.821, 19.755], [2.516, 0.66, 21.235], [5.883, 1.507, 25.178], [9.383, 2.879, 26.65], [2.38, 8.131, 26.647], [5.882, 0.071, 26.704], [2.383, 0.073, 26.706], [4.132, 0.392, 24.886], [7.632, 2.914, 24.694], [5.996, 6.984, 22.864], [8.0, 8.262, 19.202], [10.336, 5.826, 20.235], [0.664, 9.051, 19.339], [4.02, 7.972, 22.605], [2.423, 8.148, 18.698], [5.283, 2.248, 16.005], [0.632, 9.42, 26.277], [7.633, 9.419, 26.275], [9.383, 0.069, 26.706], [9.248, 9.578, 22.574], [6.429, 5.045, 16.76], [5.622, 2.091, 22.952], [7.317, 1.845, 15.871], [2.157, 3.988, 22.771], [7.633, 0.39, 24.888], [6.185, 5.836, 20.911], [7.861, 8.076, 22.597], [9.381, 8.128, 26.644], [9.515, 0.722, 21.289], [2.333, 7.033, 23.095], [7.634, 4.173, 26.274], [7.118, 4.57, 22.102], [9.381, 5.322, 26.704], [6.267, 7.643, 15.971], [0.633, 4.171, 26.281], [4.594, 4.495, 22.365], [5.881, 2.882, 26.646], [3.412, 3.2, 17.917], [0.633, 0.388, 24.886], [0.634, 5.637, 24.888], [2.381, 2.882, 26.651], [9.384, 6.756, 25.175], [4.124, 8.167, 24.692], [10.246, 4.497, 21.933], [4.131, 5.641, 24.887], [0.782, 2.073, 21.29], [6.746, 10.427, 15.351], [9.759, 7.374, 18.907], [6.79, 8.504, 13.465], [4.102, 6.211, 17.418], [7.917, 2.665, 17.617], [4.418, 9.447, 13.936], [4.345, 7.091, 20.808], [3.399, 8.893, 16.348], [9.427, 1.973, 23.051], [2.646, 1.582, 23.091], [5.796, 6.436, 17.181], [3.318, 9.68, 17.84], [2.194, 0.058, 19.236], [6.419, 6.986, 18.78], [0.735, 7.582, 20.885], [4.99, 2.437, 11.977], [4.316, 3.153, 19.407], [5.655, 2.318, 19.26], [9.418, 9.723, 16.47], [4.807, 9.616, 18.385], [2.694, 9.44, 22.39], [0.678, 3.261, 22.621], [8.699, 7.365, 11.952], [2.747, 8.933, 14.586], [2.646, 2.946, 15.116], [3.631, 2.309, 16.355], [8.319, 3.491, 19.063], [0.258, 3.363, 13.874], [1.654, 5.41, 19.647], [8.052, 9.196, 17.397], [9.518, 7.08, 23.088], [3.095, 0.826, 16.851], [5.713, 9.544, 23.003], [1.377, 7.716, 15.07], [7.179, 8.834, 15.06], [9.085, 2.982, 12.985], [9.17, 0.823, 16.141], [6.006, 10.342, 21.568], [3.552, 2.553, 20.934], [6.844, 9.024, 20.788], [7.874, 2.7, 14.294], [4.009, 3.043, 22.746], [0.34, 9.494, 17.344]]}, "structure_after_r2SCAN": {"cell_angstrom": [10.5, 10.5, 32.0], "elements": "O O O O Si O O Si Si Si O O Si O O O O Si Si O O O O O Si Si O Si O O O O O Si Si Si O Si Si Si Si O O O O O O Si O O O O O O O O O O Si Si Si O O Si O O Si O O O Si O O O Hf O O Hf O O O Hf O O Hf O Hf Hf O O O O Hf Hf Hf O O O Hf Hf O O O O O O O Hf Hf Hf Hf O O Hf Hf O O O O Hf O O Hf Hf O Hf O Hf O O O Hf O O O O O O Hf O O O O O O O O O O O O O O V V O O O O V O V O O V O V O V V O O O O O O O V V O V O O O V O", "tags": "010010111110011101101110100110101000000001110010011010100001000001101110212112121222212221121112211222222211111112221111121121121212121222221211111111111111111111111111111111111111111111", "positions_angstrom": [[6.782, 2.084, 7.532], [-0.022, 7.282, 10.131], [2.41, 1.189, 8.329], [6.141, 0.869, 5.292], [1.823, 6.898, 13.79], [6.708, 7.78, 6.56], [5.786, 10.321, 12.031], [10.417, 0.449, 11.488], [8.362, 5.598, 11.622], [5.382, 6.078, 11.484], [2.576, 3.288, 12.597], [4.824, 8.987, 5.413], [7.979, 6.825, 6.979], [9.282, 4.55, 12.463], [4.953, 6.02, 9.912], [2.095, 5.368, 14.192], [10.348, 5.186, 8.214], [2.447, 0.366, 9.744], [9.559, 6.386, 9.118], [9.706, 1.882, 7.934], [1.34, 0.825, 10.822], [2.463, 10.32, 14.21], [4.364, 5.079, 12.265], [5.014, 4.557, 7.729], [5.2, 1.018, 11.122], [10.426, 5.354, 6.598], [1.465, 5.712, 6.147], [1.91, 3.77, 14.002], [2.188, 9.322, 9.325], [2.702, 5.34, 8.424], [8.611, 5.451, 10.035], [10.083, 3.88, 6.042], [10.122, 1.384, 12.768], [9.359, 0.531, 8.769], [7.016, 2.098, 5.919], [4.957, 0.007, 6.02], [5.346, 5.989, 5.47], [6.513, 0.741, 8.389], [1.21, 9.049, 8.052], [5.143, 7.518, 6.08], [9.977, 2.309, 6.388], [6.794, 5.405, 11.869], [-0.193, 9.36, 11.848], [9.279, 9.04, 15.232], [9.336, 6.486, 6.103], [7.905, 10.429, 8.408], [3.825, 0.486, 10.511], [2.366, 6.455, 7.297], [0.948, 1.643, 6.053], [7.864, 2.423, 12.247], [6.168, 1.245, 9.87], [7.331, 5.355, 7.168], [0.678, 6.981, 12.681], [8.602, 1.874, 5.579], [3.772, 3.708, 10.109], [1.222, 7.476, 7.843], [6.362, 3.542, 5.519], [3.753, 7.246, 6.943], [2.174, 0.802, 6.733], [5.717, 8.936, 12.819], [5.979, 4.816, 6.449], [10.334, 9.829, 8.328], [5.356, 10.391, 7.618], [4.13, 4.898, 9.045], [1.809, 9.721, 6.705], [3.097, 7.728, 13.223], [3.911, 3.601, 11.74], [3.577, 0.885, 5.913], [9.338, 0.812, 10.343], [5.449, 7.638, 11.918], [10.203, 7.76, 11.671], [8.545, 7.534, 8.298], [8.084, 5.941, 25.108], [7.589, 4.842, 19.767], [2.832, 7.06, 25.405], [7.852, 1.132, 21.943], [4.983, 0.444, 21.026], [9.834, 1.809, 25.406], [9.048, 2.801, 20.77], [8.082, 8.468, 24.916], [8.455, 7.121, 21.12], [4.582, 4.477, 26.505], [4.574, 3.22, 24.922], [6.332, 8.433, 26.868], [2.832, 1.812, 25.406], [1.17, 10.384, 21.476], [6.334, 7.059, 25.4], [4.581, 9.726, 26.503], [2.835, 5.626, 26.935], [10.135, 4.685, 19.09], [9.65, 10.173, 19.976], [1.079, 8.467, 24.919], [7.993, 3.056, 22.773], [1.16, 8.758, 22.854], [3.72, 6.716, 19.391], [6.335, 5.625, 26.928], [1.08, 3.218, 24.924], [5.084, 5.1, 19.923], [2.97, 0.934, 21.429], [6.333, 1.81, 25.405], [9.833, 3.182, 26.876], [2.83, 8.434, 26.874], [6.332, 0.374, 26.931], [2.833, 0.376, 26.932], [4.582, 0.695, 25.113], [8.082, 3.217, 24.921], [6.434, 7.264, 23.113], [8.426, 8.505, 19.416], [10.813, 6.087, 20.401], [1.081, 9.336, 19.56], [4.474, 8.234, 22.811], [2.814, 8.414, 18.905], [5.569, 2.505, 16.198], [1.082, 9.722, 26.503], [8.083, 9.722, 26.502], [9.833, 0.372, 26.933], [9.684, 9.846, 22.807], [6.856, 5.272, 16.974], [6.059, 2.383, 23.18], [7.611, 2.065, 16.17], [2.602, 4.243, 23.001], [8.083, 0.692, 25.114], [6.603, 6.065, 21.139], [8.304, 8.339, 22.817], [9.832, 8.431, 26.871], [9.949, 0.98, 21.517], [2.78, 7.323, 23.324], [8.084, 4.476, 26.501], [7.558, 4.832, 22.345], [9.832, 5.625, 26.93], [6.8, 7.862, 16.08], [1.083, 4.474, 26.508], [5.039, 4.776, 22.531], [6.332, 3.185, 26.873], [3.743, 3.496, 18.089], [1.083, 0.691, 25.113], [1.085, 5.94, 25.114], [2.831, 3.184, 26.878], [9.835, 7.058, 25.401], [4.574, 8.47, 24.919], [10.696, 4.784, 22.14], [4.582, 5.943, 25.114], [1.228, 2.368, 21.51], [7.097, 10.683, 15.467], [10.184, 7.613, 19.122], [7.278, 8.789, 13.44], [4.565, 6.545, 17.594], [8.295, 2.846, 17.928], [4.904, 9.072, 14.189], [4.803, 7.379, 21.009], [3.573, 9.133, 16.472], [9.883, 2.262, 23.284], [3.1, 1.839, 23.308], [6.268, 6.704, 17.32], [3.634, 9.932, 17.942], [2.596, 0.318, 19.461], [6.882, 7.248, 18.924], [1.12, 7.866, 21.119], [4.951, 2.372, 11.98], [4.667, 3.449, 19.562], [5.985, 2.589, 19.373], [9.764, 9.981, 16.694], [5.156, 9.888, 18.394], [3.164, 9.698, 22.556], [1.104, 3.538, 22.828], [8.743, 7.133, 12.031], [3.105, 8.942, 14.629], [2.963, 3.196, 15.243], [3.913, 2.58, 16.516], [8.735, 3.744, 19.301], [0.438, 3.294, 14.215], [2.123, 5.704, 19.84], [8.437, 9.511, 17.678], [9.956, 7.36, 23.326], [3.371, 1.098, 17.03], [6.113, 9.835, 23.199], [1.662, 7.844, 15.115], [7.536, 9.099, 15.076], [9.116, 2.88, 13.104], [9.514, 1.076, 16.378], [6.439, 10.618, 21.763], [3.969, 2.832, 21.133], [7.265, 9.293, 21.0], [8.252, 3.008, 14.719], [4.418, 3.338, 22.947], [0.702, 9.76, 17.574]]}, "notes_on_the_results": {"note": "This is one small cell. Its step scatters from cell to cell by 0.6 to 1.2 V, depending on the layer, so only the mean of many is a prediction. A state's shares are as the DFT code divides it among the atoms, and another division would give other shares. In 27 of the 111 cells in the mean, cutting 3 bonds or fewer would part the two films. The other 84 have a mean shift of −0.61 ± 0.08 V."}, "run_times": ["melt and quench of 2 cells with the learned potential PET-MAD, 64 runs (186 atoms): 2,496 to 8,073 s each on 4 vCPUs (AMD EPYC, Intel Xeon).", "r²SCAN relaxation, 127 runs (186 atoms): 136 to 1,476 s each on 16 vCPUs (AMD EPYC, Intel Xeon).", "HSE06 single point, 4 runs (186 atoms): 783 to 1,793 s each on 16 vCPUs (AMD EPYC, Intel Xeon)."]}